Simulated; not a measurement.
{"material": "amorphous SiO₂/largely crystalline HfO₂ with an oxide layer of 50% P and 50% Zr", "family": "dipole layers between amorphous silica and largely crystalline hafnia", "design": {"dopant": "Zr", "codopant": "P", "share": 50}, "added_cations_1e14_per_cm2": {"P": 3.63, "Zr": 3.63}, "method": "Learned potentials made this structure. NEP89 quenched the two films, and PET-MAD relaxed them, and then, with every mass set to 25 u, melted the middle of the stack at 5000 K, held it at 3200 K for 4.5 ps, cooled it to 1400 K in 9 ps and then to 100 K, and relaxed it. r²SCAN at 500 eV (PAW, Γ point, dipole correction) then relaxed it for up to 12 steps, towards 0.12 eV/Å. Atoms tagged 0 stayed where the potentials put them, and those tagged 2 moved as one body. The undoped stacks' and crystalline oxides' values were calculated beforehand in the DFT code, with the same PAW files. A threshold shift is the vacuum step of a blank, which is the same stack with a layer of HfO₂, less this stack's. In trials with P alone, no chain of bonds joined the silica to the hafnia in 3 of 16 cells. The shift of such a cell is that of two separate faces with the oxide between them, and not of a bonded gate stack.", "check_against_measurements": "This method missed its check: for six elements, differences between mean shifts were 0.32 V off, where 0.25 was allowed and predicting no change gives 0.44. That supports a large change's direction, and not its size. The other quantities are unchecked. No measured shift was compared for P. No measured shift was compared for Zr.", "limits": "There is no silicon channel, gate metal or fixed charge, and the layer was put at the interface by hand. The potentials have no explicit long-range electrostatics. PET-MAD's energies favour large dipoles more than r²SCAN's do, so it probably exaggerates differences between layers. The slab's free faces can set its gap. The melt's height is fixed by an assumed volume for each oxide, which the added thickness mostly repeats.", "note": "This is one small glass. Its step scatters from glass to glass by 0.6 to 1.2 V, depending on the layer, so only the mean of many is a prediction. A state's shares are as the DFT code divides it among the atoms, and another division would give other shares.", "zero_of_the_shifts": "The blank only adds HfO₂ to HfO₂, which should shift nothing, yet its vacuum step lies 0.26 ± 0.05 V from that of the stack with no layer, for an unknown cause. So the zero of these shifts is unsure by about that much, and those from the blank were mostly more negative than the measured ones.", "threshold_shift_of_all_cells_V": {"mean": -0.347, "standard_error": 0.082, "cells": 127, "mean_from_the_stack_with_no_layer": -0.082}, "r2SCAN": {"vacuum_step_hafnia_less_silica_eV": -2.059, "slab_gap_eV": 4.064, "highest_filled_state_shares": {"Si": 0.01, "O": 0.96, "Hf": 0.0, "P": 0.01, "Zr": 0.02}, "lowest_empty_state_shares": {"Si": 0.0, "O": 0.4, "Hf": 0.6, "P": 0.0, "Zr": 0.0}, "threshold_shift_V": 0.641, "largest_force_left_eV_per_angstrom": 0.105, "dopants": {"P": {"effective_coordination_number": 3.97, "oxygen_bond_angstrom": 1.539, "share_of_its_oxygens_on_Si": 0.19, "share_of_its_oxygens_on_Hf": 0.38}, "Zr": {"effective_coordination_number": 4.89, "oxygen_bond_angstrom": 2.04, "share_of_its_oxygens_on_Si": 0.26, "share_of_its_oxygens_on_Hf": 0.32}}, "Si_O_Si_bridges": 44, "oxygens_on_one_Si": 8, "O_O_bonds": 0}, "structure_from_the_learned_potentials": {"cell_angstrom": [10.5, 10.5, 30.0], "elements": "Si O O Si Si Si Si O O Si Si O Si O O O O O O Si O O Si O O O O Si O Si O Si O O O O O O Si O O O Si O Si O Si Si O Si O Si Si O O Si O O O O O O O Si O Si O O O O O O O O O Hf Hf Hf O O O Hf O Hf O Hf O Hf Hf Hf O O O Hf O O Hf Hf O O Hf Hf O O O Hf O O Hf O O Hf O O O O O Hf Hf O O Hf O O Hf O O Hf Hf O O O O O O O O O O O Hf O O O P O O O O Zr O O P O O Zr O O O O O Zr O P Zr O O P O O", "tags": "00011000001101010111011001100101111101110100111110001101111001001010101012121222221222212211211211212121112211121121212211221222211121121121112211111111111111111111111111", "positions_angstrom": [[0.76, 0.581, 6.028], [4.452, 4.374, 8.194], [8.65, 3.185, 6.917], [3.581, 4.663, 14.877], [10.046, 5.332, 10.368], [4.683, 7.5, 6.727], [5.706, 1.906, 6.12], [0.191, 9.733, 6.734], [2.17, 0.05, 5.375], [8.631, 1.666, 6.328], [6.531, 6.643, 10.839], [3.958, 8.488, 10.647], [9.533, 9.768, 7.877], [10.212, 4.619, 13.568], [4.379, 6.017, 6.114], [0.886, 4.973, 11.31], [1.183, 1.844, 6.953], [1.536, 2.892, 12.923], [8.802, 5.165, 11.419], [6.181, 0.324, 13.366], [5.341, 3.475, 5.856], [5.656, 10.149, 9.478], [6.391, 3.28, 14.215], [3.704, 10.429, 7.63], [3.813, 7.754, 8.083], [10.216, 9.371, 14.991], [10.162, 6.839, 9.792], [9.352, 4.511, 7.52], [2.787, 3.875, 6.217], [1.2, 4.475, 12.879], [4.206, 8.718, 5.737], [9.006, 4.044, 12.599], [10.068, 9.665, 9.398], [7.57, 3.699, 13.209], [7.748, 0.064, 13.101], [5.278, 10.379, 12.079], [7.197, 1.58, 5.577], [6.443, 8.243, 11.096], [4.093, 4.925, 9.723], [5.356, 5.603, 10.474], [8.646, 0.603, 7.57], [3.551, 3.717, 10.669], [1.56, 3.396, 7.164], [2.054, 3.38, 8.71], [3.114, 7.681, 9.524], [5.053, 4.211, 14.352], [0.205, 8.352, 10.155], [2.647, 2.55, 9.964], [1.691, 8.375, 9.537], [7.62, 7.162, 7.876], [9.89, 1.242, 5.334], [4.726, 0.668, 8.66], [5.311, 9.35, 10.855], [1.389, 1.825, 10.654], [8.622, 8.436, 7.873], [0.555, 1.937, 12.045], [7.33, 6.679, 9.412], [3.744, 1.408, 9.68], [5.589, 10.092, 14.665], [9.582, 4.357, 9.117], [0.354, 4.46, 6.885], [0.26, 0.561, 12.744], [4.675, 0.869, 5.4], [4.265, 4.461, 6.569], [9.625, 2.722, 11.863], [3.661, 10.243, 6.005], [2.969, 6.09, 9.761], [8.454, 5.859, 7.292], [10.498, 8.56, 11.711], [5.608, 1.663, 7.737], [5.865, 1.887, 13.661], [6.298, 7.531, 6.989], [2.35, 5.035, 20.508], [6.56, 1.574, 24.663], [7.626, 4.939, 20.547], [5.122, 1.573, 23.138], [6.06, 1.438, 19.043], [10.377, 5.068, 23.133], [6.234, 10.322, 22.851], [9.004, 5.067, 24.602], [3.708, 6.828, 22.658], [10.372, 1.572, 23.134], [6.248, 4.909, 17.229], [5.119, 8.574, 23.143], [3.706, 10.326, 22.655], [7.707, 10.321, 24.235], [8.966, 3.312, 22.65], [3.44, 6.861, 20.548], [7.71, 6.82, 24.236], [7.71, 3.317, 24.233], [1.361, 4.761, 17.233], [7.61, 1.728, 20.536], [3.748, 8.578, 24.615], [0.803, 5.215, 19.235], [4.821, 6.819, 19.077], [8.96, 6.822, 22.651], [3.452, 10.312, 20.514], [8.668, 10.375, 20.533], [1.308, 8.573, 24.662], [10.11, 5.134, 21.008], [2.457, 6.822, 24.24], [8.879, 3.28, 20.553], [6.243, 3.321, 22.842], [10.12, 1.552, 20.986], [10.06, 10.398, 19.058], [3.611, 3.284, 20.511], [0.993, 3.32, 22.842], [6.565, 5.068, 24.663], [0.877, 1.481, 19.176], [5.509, 1.253, 17.155], [3.386, 8.888, 16.487], [2.459, 3.32, 24.237], [4.817, 5.134, 21.035], [2.287, 8.543, 20.767], [0.986, 6.822, 22.849], [4.828, 8.554, 21.004], [0.984, 10.323, 22.849], [8.73, 6.818, 20.528], [2.455, 10.324, 24.239], [9.0, 8.572, 24.606], [8.4, 7.817, 13.295], [6.163, 8.549, 19.34], [3.75, 1.573, 24.612], [3.715, 3.319, 22.654], [6.03, 5.198, 19.352], [6.235, 6.823, 22.852], [1.313, 5.07, 24.663], [10.371, 8.573, 23.135], [5.126, 5.07, 23.139], [6.316, 7.495, 14.737], [2.742, 3.212, 18.519], [10.077, 8.602, 20.971], [8.956, 10.323, 22.649], [5.208, 3.356, 19.266], [4.832, 1.467, 20.898], [6.56, 8.572, 24.666], [2.071, 10.315, 18.99], [7.59, 8.518, 20.803], [1.307, 1.576, 24.664], [7.291, 10.265, 19.029], [0.814, 8.688, 19.314], [2.315, 1.692, 20.626], [3.754, 5.071, 24.608], [9.0, 1.567, 24.608], [7.318, 6.867, 13.745], [0.846, 7.143, 15.406], [2.487, 5.058, 13.71], [2.15, 6.966, 18.743], [10.386, 3.37, 19.178], [7.322, 6.761, 16.52], [1.141, 2.148, 17.109], [9.051, 7.735, 16.44], [2.048, 3.372, 17.132], [10.144, 6.859, 19.086], [7.578, 2.955, 18.207], [2.485, 7.229, 16.691], [4.767, 10.121, 18.976], [6.688, 6.228, 12.462], [7.384, 6.817, 18.862], [2.988, 3.427, 15.886], [7.154, 3.137, 15.702], [9.49, 9.583, 13.091], [6.239, 8.426, 17.227], [10.416, 8.234, 15.972], [5.085, 9.932, 16.516], [3.716, 5.948, 15.827], [8.626, 4.89, 16.969], [7.483, 3.907, 17.004], [7.884, 5.79, 14.688], [0.724, 8.688, 17.21]]}, "structure_after_r2SCAN": {"cell_angstrom": [10.5, 10.5, 30.0], "elements": "Si O O Si Si Si Si O O Si Si O Si O O O O O O Si O O Si O O O O Si O Si O Si O O O O O O Si O O O Si O Si O Si Si O Si O Si Si O O Si O O O O O O O Si O Si O O O O O O O O O Hf Hf Hf O O O Hf O Hf O Hf O Hf Hf Hf O O O Hf O O Hf Hf O O Hf Hf O O O Hf O O Hf O O Hf O O O O O Hf Hf O O Hf O O Hf O O Hf Hf O O O O O O O O O O O Hf O O O P O O O O Zr O O P O O Zr O O O O O Zr O P Zr O O P O O", "tags": "00011000001101010111011001100101111101110100111110001101111001001010101012121222221222212211211211212121112211121121212211221222211121121121112211111111111111111111111111", "positions_angstrom": [[0.76, 0.581, 6.028], [4.452, 4.374, 8.194], [8.65, 3.185, 6.917], [3.455, 4.647, 14.839], [10.005, 5.336, 10.36], [4.683, 7.5, 6.727], [5.706, 1.906, 6.12], [0.191, 9.733, 6.734], [2.17, 0.05, 5.375], [8.631, 1.666, 6.328], [6.464, 6.653, 10.789], [3.871, 8.463, 10.636], [9.533, 9.768, 7.877], [10.114, 4.58, 13.56], [4.379, 6.017, 6.114], [0.829, 4.975, 11.311], [1.183, 1.844, 6.953], [1.445, 2.878, 12.921], [8.752, 5.16, 11.399], [6.113, 0.358, 13.243], [5.341, 3.475, 5.856], [5.623, 10.119, 9.47], [6.274, 3.28, 14.15], [3.704, 10.429, 7.63], [3.813, 7.754, 8.083], [9.994, 9.458, 14.882], [10.128, 6.83, 9.759], [9.352, 4.511, 7.52], [2.787, 3.875, 6.217], [1.101, 4.459, 12.866], [4.206, 8.718, 5.737], [8.923, 4.024, 12.563], [10.036, 9.677, 9.411], [7.472, 3.696, 13.164], [7.664, 0.185, 12.848], [5.127, 10.375, 12.042], [7.197, 1.58, 5.577], [6.354, 8.239, 11.094], [4.029, 4.921, 9.694], [5.285, 5.643, 10.402], [8.646, 0.603, 7.57], [3.524, 3.721, 10.673], [1.56, 3.396, 7.164], [2.054, 3.38, 8.71], [3.057, 7.658, 9.489], [4.94, 4.212, 14.335], [0.166, 8.337, 10.125], [2.637, 2.545, 9.961], [1.64, 8.37, 9.489], [7.62, 7.162, 7.876], [9.89, 1.242, 5.334], [4.726, 0.668, 8.66], [5.216, 9.332, 10.832], [1.362, 1.835, 10.635], [8.622, 8.436, 7.873], [0.495, 1.93, 12.001], [7.324, 6.697, 9.412], [3.742, 1.411, 9.68], [5.684, 10.059, 14.572], [9.582, 4.357, 9.117], [0.354, 4.46, 6.885], [0.201, 0.53, 12.657], [4.675, 0.869, 5.4], [4.265, 4.461, 6.569], [9.556, 2.706, 11.835], [3.661, 10.243, 6.005], [2.882, 6.069, 9.714], [8.454, 5.859, 7.292], [10.415, 8.503, 11.688], [5.608, 1.663, 7.737], [5.728, 1.895, 13.599], [6.298, 7.531, 6.989], [2.046, 5.032, 20.258], [6.241, 1.589, 24.467], [7.314, 4.956, 20.395], [4.803, 1.588, 22.942], [5.773, 1.455, 18.887], [10.058, 5.083, 22.937], [5.915, 10.337, 22.655], [8.686, 5.082, 24.406], [3.389, 6.843, 22.462], [10.053, 1.588, 22.938], [6.053, 4.919, 17.065], [4.8, 8.589, 22.947], [3.387, 10.341, 22.459], [7.388, 10.336, 24.039], [8.647, 3.328, 22.454], [3.148, 6.869, 20.34], [7.391, 6.836, 24.04], [7.392, 3.333, 24.037], [1.136, 4.732, 17.058], [7.308, 1.728, 20.392], [3.43, 8.593, 24.419], [0.486, 5.231, 19.009], [4.548, 6.829, 18.889], [8.641, 6.838, 22.455], [3.162, 10.329, 20.326], [8.392, 10.393, 20.337], [0.989, 8.588, 24.466], [9.809, 5.146, 20.798], [2.138, 6.838, 24.044], [8.568, 3.288, 20.337], [5.924, 3.336, 22.646], [9.822, 1.575, 20.786], [9.79, 10.416, 18.871], [3.293, 3.294, 20.318], [0.675, 3.336, 22.646], [6.247, 5.084, 24.467], [0.616, 1.509, 18.982], [5.29, 1.283, 16.989], [3.199, 8.88, 16.25], [2.14, 3.336, 24.041], [4.504, 5.148, 20.841], [1.998, 8.555, 20.586], [0.667, 6.838, 22.653], [4.529, 8.564, 20.813], [0.665, 10.339, 22.653], [8.444, 6.835, 20.342], [2.136, 10.339, 24.043], [8.682, 8.588, 24.41], [8.176, 7.921, 13.272], [5.883, 8.572, 19.171], [3.431, 1.588, 24.416], [3.396, 3.334, 22.458], [5.739, 5.199, 19.179], [5.916, 6.839, 22.656], [0.994, 5.085, 24.467], [10.052, 8.588, 22.939], [4.807, 5.085, 22.943], [6.074, 7.406, 14.628], [2.39, 3.063, 18.359], [9.784, 8.622, 20.786], [8.638, 10.338, 22.453], [4.879, 3.379, 19.054], [4.53, 1.49, 20.713], [6.242, 8.587, 24.47], [1.803, 10.34, 18.809], [7.301, 8.536, 20.626], [0.989, 1.591, 24.468], [7.015, 10.287, 18.854], [0.538, 8.713, 19.137], [2.009, 1.694, 20.483], [3.435, 5.087, 24.412], [8.681, 1.583, 24.412], [7.167, 6.875, 13.676], [0.587, 7.19, 15.248], [2.381, 5.071, 13.676], [1.877, 6.988, 18.553], [10.096, 3.38, 18.982], [7.117, 6.799, 16.414], [0.822, 2.138, 16.855], [8.82, 7.829, 16.337], [1.768, 3.321, 16.942], [9.86, 6.894, 18.9], [7.341, 3.019, 18.154], [2.258, 7.253, 16.506], [4.498, 10.148, 18.798], [6.625, 6.186, 12.392], [7.103, 6.828, 18.706], [2.802, 3.386, 15.779], [7.05, 3.134, 15.634], [9.358, 9.618, 12.951], [6.004, 8.455, 17.077], [10.181, 8.297, 15.831], [4.892, 9.962, 16.325], [3.541, 5.908, 15.828], [8.454, 4.924, 16.943], [7.31, 3.947, 16.918], [7.801, 5.844, 14.626], [0.52, 8.73, 17.052]]}, "run_times": ["melt and quench of 2 cells with the learned potential PET-MAD, 64 runs (170 atoms): 2,089 to 5,265 s each on 4 vCPUs (AMD EPYC, Intel Xeon).", "r²SCAN relaxation, 128 runs (170 atoms): 126 to 1,198 s each on 16 vCPUs (AMD EPYC, Intel Xeon).", "HSE06 single point, 4 runs (170 atoms): 763 to 935 s each on 16 vCPUs (Intel Xeon)."]}